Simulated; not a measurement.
{"formula": "TlBa2RuO6", "space_group": "C2/m", "property": "Bader charges", "method": {"name": "r²SCAN, with Bader's analysis of the density", "program": "our DFT code", "known_error": "In our tests on over 100 crystals, our DFT code's and VASP's mean charges of an element differed by 0.01 e in the median, and by about 0.3 e at most, in perchlorates, where our DFT code's match a calculation with all the electrons."}, "notes": ["A Bader charge is not an oxidation state: in a salt it's usually smaller, and in an alloy it also counts how the atoms share the space.", "Our own script averages the atoms' charges, and gives any maximum of the density on a bond between two like atoms of a non-metal or metalloid to those atoms.", "The values leave out spin–orbit coupling.", "The remaining notes are on the crystal's structure and ground state.", "The magnetic orders were compared without spin–orbit coupling, which is strong on Ru, and can change which is lowest.", "r²SCAN can choose the wrong magnetic order, or give one to a crystal that really has none."], "caution": "The crystal's structure or ground state is in some doubt; see the notes after the results.", "structure": {"cell": {"a": 10.191, "b": 5.885, "c": 5.944, "beta": 125.48}, "sites": [["Tl", "2a", 0, 0, 0], ["Ba", "4i", 0.2494, 0, 0.7481], ["Ru", "2d", 0, 0.5, 0.5], ["O", "4i", 0.2663, 0, 0.2196], ["O", "8j", 0.0245, 0.2654, 0.2925]], "relaxed_in": "r²SCAN", "starting_structure": "a calculated one, made by putting other elements into a structure from the Materials Project or the Crystallography Open Database and relaxing it with the learned potential PET-OMat"}, "values": {"mean_charges_e": {"Tl": 1.66, "Ba": 1.6, "Ru": 2.11, "O": -1.16}, "mean_basin_volumes_Å3": {"Tl": 14.4, "Ba": 22.2, "Ru": 9.7, "O": 12.8}}, "ground_state": {"method": "r²SCAN", "program": "our DFT code", "energy_above_hull_meV_per_atom": 0, "magnetic_order": "antiferromagnetic"}, "notes_on_the_results": {"notes": ["The remaining notes are on the crystal's structure and ground state.", "Without a U, the gap in r²SCAN of a compound with moments on an open d shell can be several times too narrow."]}, "run_times": {"this_property": ["Our DFT code, r²SCAN single point with Bader charges (20 atoms, 150 k-points, spin-polarised): 36 s on 16 vCPUs (AMD EPYC)."]}}